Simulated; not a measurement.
{"formula": "Ca2Au3Sn2", "space_group": "R-3m", "property": "electric field gradients and quadrupole couplings", "method": {"name": "r²SCAN", "program": "dft", "known_error": "These runs use's own PAW data, which differ from the ground state's."}, "notes": ["The gradients are for atoms at rest. Vzz is the tensor's principal value of largest size. A coupling is the size of eQVzz/h, for the isotope's tabulated quadrupole moment Q (Stone, IAEA, INDC(NDS)-0833, 2021). A site's number counts its element's sites in the structure's order.", "Spin–orbit coupling is left out, which can move the gradients at and beside Au and Sn. In our tests it moved some heavy elements' by next to nothing, and Bi's in Bi₂Se₃ by over half."], "caution": "Some of these results are doubtful; see the notes after them.", "values": {"sites": {"Ca1": {"Vzz_1e21_V_per_m2": -0.01}, "Ca2": {"Vzz_1e21_V_per_m2": 0.01}, "Ca3": {"Vzz_1e21_V_per_m2": 0.37, "asymmetry": 0.0, "isotope": "43Ca", "quadrupole_coupling_size_MHz": 0.361, "highest_NQR_line_MHz": 0.077}, "Au1": {"Vzz_1e21_V_per_m2": 8.47, "asymmetry": 0.0, "Vzz_axis": "along c (along its bonds to Ca and Sn)", "isotope": "197Au", "quadrupole_coupling_size_MHz": 112, "highest_NQR_line_MHz": 56.0}, "Au2": {"Vzz_1e21_V_per_m2": 38.8, "asymmetry": 0.0, "Vzz_axis": "along c", "isotope": "197Au", "quadrupole_coupling_size_MHz": 513, "highest_NQR_line_MHz": 257}, "Au3": {"Vzz_1e21_V_per_m2": -11.0, "asymmetry": 0.0, "Vzz_axis": "along c (along its bonds to Ca and Sn)", "isotope": "197Au", "quadrupole_coupling_size_MHz": 146, "highest_NQR_line_MHz": 73.0}, "Sn1": {"Vzz_1e21_V_per_m2": 10.2, "asymmetry": 0.0}, "Sn2": {"Vzz_1e21_V_per_m2": 12.3, "asymmetry": 0.0}}}, "structure": {"cell": {"a": 4.804, "c": 48.054}, "sites": [["Ca", "3a", 0, 0, 0], ["Ca", "3b", 0, 0, 0.5], ["Ca", "6c", 0, 0, 0.0765], ["Au", "6c", 0, 0, 0.1405], ["Au", "6c", 0, 0, 0.2973], ["Au", "6c", 0, 0, 0.4348], ["Sn", "6c", 0, 0, 0.2069], ["Sn", "6c", 0, 0, 0.3747]], "relaxed_in": "r²SCAN", "starting_structure": "a calculated one, made by putting other elements into a structure from the Materials Project or the Crystallography Open Database and relaxing it with the learned potential PET-OMat"}, "ground_state": {"method": "r²SCAN", "program": "dft", "energy_above_hull_meV_per_atom": 8, "magnetic_order": "none"}, "notes_on_the_results": {"notes": ["By Löwdin's projections in the DFT code, Au1's d orbitals hold 9.68 electrons, and dxy + dx²−y² − (dxz + dyz)/2 − dz² is −0.02, with z along the axis of Vzz; Au2's d orbitals hold 9.68 electrons, and dxy + dx²−y² − (dxz + dyz)/2 − dz² is −0.08, with z along the axis of Vzz; Au3's d orbitals hold 9.68 electrons, and dxy + dx²−y² − (dxz + dyz)/2 − dz² is +0.01, with z along the axis of Vzz. These counts move charge from anions to cations, so they compare only between sites with like neighbours, and to about 0.03 electron. A positive imbalance makes Vzz more positive, but uneven p orbitals, which aren't counted, often outweigh it.", "The gradient at Au1, Au2 and Au3 is less sure than the known error says. Those of linear gold(I) were 11 to 38% too small, and those of square-planar gold(III) up to 1.9 mm/s off, most of all where the measured one is near zero.", "At Ca1, Ca2, Ca3, Sn1 and Sn2, a coarser mesh of k-points may change the gradient by up to a quarter, or by 0.04 × 10²¹ V/m² where it is small.", "At Ca1 the asymmetry comes out as 0.00, and 43Ca's coupling and highest NQR line as 0.011 and 0.002 MHz. Only Vzz is given as a value, and it shows only that the gradient is near zero, since in a metal so small a one may be mostly the k-mesh's noise.", "At Ca2 the asymmetry comes out as 0.00, and 43Ca's coupling and highest NQR line as 0.0053 and 0.0011 MHz. Only Vzz is given as a value, and it shows only that the gradient is near zero, since in a metal so small a one may be mostly the k-mesh's noise."]}, "run_times": {"this_property": ["r²SCAN single point with electric field gradients (14 atoms, 675 k-points): 2.5 min on 4 vCPUs (Intel Xeon).", "r²SCAN single point with electric field gradients on a coarser k-mesh as a check (14 atoms, 289 k-points): 52 s on 4 vCPUs (Intel Xeon).", "r²SCAN single point (14 atoms, 338 k-points): 18 s on 16 vCPUs (AMD EPYC).", "Together these used 18 vCPU-minutes."]}}